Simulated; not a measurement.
{"formula": "Ga", "space_group": "P-1", "property": "electric field gradients and quadrupole couplings", "method": {"name": "r²SCAN", "program": "dft", "known_error": "In our tests on 74 crystals, 83 quadrupole couplings of various elements lay typically 10% from the measured ones, and within 25% four times in five, though small ones can be far off."}, "notes": ["The gradients are for atoms at rest. Vzz is the tensor's principal value of largest size. A coupling is the size of eQVzz/h, for the isotope's tabulated quadrupole moment Q (Stone, IAEA, INDC(NDS)-0833, 2021). A site's number counts its element's sites in the structure's order."], "caution": "Some of these results are doubtful; see the notes after them.", "structure": {"cell": {"a": 2.766, "b": 4.177, "c": 5.495, "alpha": 104.5, "beta": 102.66, "gamma": 109.94}, "sites": [["Ga", "1a", 0, 0, 0], ["Ga", "2i", 0.4733, 0.3037, 0.6616]], "relaxed_in": "r²SCAN", "starting_structure": "a calculated one from the Alexandria database"}, "values": {"sites": {"Ga1": {"Vzz_1e21_V_per_m2": 3.61, "asymmetry": 0.6, "Vzz_axis": "at 69° to its shortest bond (to Ga)", "isotope": "69Ga", "quadrupole_coupling_size_MHz": 14.9, "highest_NQR_line_MHz": 7.9}, "Ga2": {"Vzz_1e21_V_per_m2": 3.33, "asymmetry": 0.95, "Vzz_axis": "at 42° to its shortest bond (to Ga)", "isotope": "69Ga", "quadrupole_coupling_size_MHz": 13.8, "highest_NQR_line_MHz": 7.86}}}, "ground_state": {"method": "r²SCAN", "program": "dft", "energy_above_hull_meV_per_atom": 88, "magnetic_order": "none"}, "notes_on_the_results": {"notes": ["By Löwdin's projections, Ga1's p orbital along the axis of Vzz holds 0.56 electrons, and the two across it 0.65 each on average; Ga2's p orbital along the axis of Vzz holds 0.57 electrons, and the two across it 0.63 each on average. These counts move charge from anions to cations, so they compare only between sites with like neighbours, and to about 0.03 electron. In our tests an imbalance of under 0.2 electron followed the gradient poorly.", "Where the asymmetry is near 1, Vzz's sign and axis say little.", "The remaining notes are on the crystal's structure and ground state.", "The crystal's relaxation moved far from the starting structure.", "Another structure of this formula, a measured one (COD 9008085) in space group Cmce, lies 87 meV per atom below the crystal."]}, "run_times": {"this_property": ["r²SCAN single point with electric field gradients, 2 runs (3 atoms): 34 s (7,800 k-points) and 2.1 min (20,520 k-points) on 16 vCPUs (Intel Xeon).", "r²SCAN single point (3 atoms, 4,368 k-points): 27 s on 16 vCPUs (AMD EPYC).", "Together these used 50 vCPU-minutes."]}}